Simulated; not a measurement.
{"reaction": "InCl2(NHEt) → InCl2 + NHEt", "what": "Loss of NHEt from dichloro(ethylamido)indium as a radical, in the gas", "ligands": {"NHEt": "ethylamido"}, "about": "Each species is calculated as one uncharged molecule in vacuum, in its lowest form found, whatever its form in a real solid, liquid or vapour. Molecules are chosen to fill series, and some have never been made.", "series": ["Loss of NHEt from MCl2(NHEt) as a radical, in the gas", "Loss of X from InCl2X as a radical, in the gas"], "method": {"program": "The DFT code, in Gaussian basis sets, with all electrons and scalar relativity (X2C).", "structures": "Shapes, conformers and spins were searched with the learned potential OrbMol-v2. The lowest few of each spin were then relaxed in PBE0-D3(BJ), which also gave the harmonic vibrations. That used x2c-TZVPPall on C and H, and the energies' basis on other atoms.", "energies": "Single points on those structures, each with a search for lower electronic states, in x2c-TZVPPall (quadruple zeta from K on) with added diffuse functions, and with no counterpoise correction. Open shells are unrestricted, and so is a singlet where that lowers it. Each species has the spin that is lowest in ωB97M-V, which is the main method. ωB97M(2) is a double hybrid.", "CCSD(T)": "On restricted Hartree–Fock orbitals, in x2c-TZVPPall, plus MP2's change on going to x2c-QZVPPall with added diffuse functions. Hf to Hg instead have cc-pwCVTZ-PP and cc-pwCVQZ-PP, with core potentials. The valence is correlated, with any shells just under it, and the rest is frozen. It isn't extrapolated to a complete basis.", "thermal_terms": "An ideal gas at 1 bar, of rigid rotors with PBE0-D3(BJ)'s unscaled harmonic vibrations. The entropy of modes under about 100 cm⁻¹ is damped by Grimme's formula. Only one conformer counts, so entropies and free energies of floppy molecules are rough. All the methods share these terms, and the spin–orbit shift.", "charges_and_bond_orders": "Intrinsic charges and spin populations come from the DFT code's own form of intrinsic atomic orbitals, and bond orders are Wiberg–Mayer indices in similar orbitals.", "spin_orbit_coupling": "Its shift is that of self-consistent two-component PBE0, in a triple-zeta basis with spin–orbit core potentials on heavy atoms. A light degenerate radical has its first-order lowering instead, and a free F, Cl or Br atom has its hydride's shift plus that lowering (an atom's from the DFT code's built-in PBE atom)."}, "check_against_measurements": "This reaction counts as unchecked, as the check had too few cases like it. On 36 measured main-group bond enthalpies (nearly all to H, halogens or alkyls, and none of them to Ga or In), ωB97M-V is off by a mean of 10 kJ/mol (3.1%), and passes the marks that were set beforehand.", "check_of_the_search": "Of 139 random reactions that were searched again, with 2.5 times the effort and other random starts, 0 of 263 species and 2 of 32 saddles came out over 4 kJ/mol lower. The largest fall in a barrier was 41 kJ/mol (13%). The reaction enthalpies moved by a mean of 0.1 kJ/mol (0.04%). That leaves out 1 whose repeat hadn't ended.", "products_less_reactants": {"enthalpy_at_298_K_kJ_per_mol": {"ωB97M-V": 259.3, "PBE0-D3(BJ)": 243.7, "r²SCAN-D4": 233.3, "ωB97M(2)": 267.1, "CCSD(T)": 264.9}, "agreement": "The 5 values agree on its sign. They span 34 kJ/mol, or 13% of ωB97M-V's.", "its_parts_kJ_per_mol": {"ωB97M-V electronic energy": 271.1, "spin–orbit shift": 0.1, "PBE0-D3(BJ) zero-point energy": -12.6, "heating to 298 K": 0.6}, "PBE0-D3(BJ)_entropy_at_298_K_J_per_mol_K": 172, "ωB97M-V_Gibbs_energy_at_1_bar_kJ_per_mol": {"298 K": 208, "500 K": 170, "700 K": 133}, "D3(BJ)_dispersion's_part_of_PBE0's_value_kJ_per_mol": 9.8}, "the_broken_bond_in_PBE0-D3(BJ)": {"ligand": "NHEt", "distances_Å": {"In–N": 1.999}, "bond_order": 0.95, "relaxed_force_constant_N_per_m": 253, "ligand's_intrinsic_charge_e": -0.28, "ligand's_Bader_charge_e": -0.44, "electronic_energy_to_part_the_unrelaxed_fragments_kJ_per_mol": 265, "their_relaxation_afterwards_kJ_per_mol": {"the rest": -2, "the ligand": -9}}, "ceilings_on_the_rate": {"method": "A rough ceiling, as no path was searched: the equilibrium constant, times the rate at which the two products would rejoin if every collision of hard spheres 5 Å across did so, and at most kT/h. A barrier to rejoining, a change of spin or the need to line up makes the real rate lower, perhaps by powers of ten. It's the forward rate alone, in the high-pressure limit, so a small molecule at a reactor's pressure can be far slower, and a surface far faster. The rates aren't checked against measurements, and an error of 10 kJ/mol changes one 8-fold at 300 °C. The methods share their entropies, whose error can be tenfold too, and isn't in the spread.", "200 °C": {"log10_of_the_rate_per_s": {"ωB97M-V": -9.6, "PBE0-D3(BJ)": -7.8, "r²SCAN-D4": -6.7, "ωB97M(2)": -10.4, "CCSD(T)": -10.2}, "spread_across_methods_in_powers_of_ten": 3.7, "in_ωB97M-V": {"set_by": "the products' parting", "ΔH_kJ_per_mol": 258, "log10_of_the_prefactor_of_exp(−ΔH/RT)_per_s": 18.9}}, "300 °C": {"log10_of_the_rate_per_s": {"ωB97M-V": -4.5, "PBE0-D3(BJ)": -3.1, "r²SCAN-D4": -2.2, "ωB97M(2)": -5.2, "CCSD(T)": -5.0}, "spread_across_methods_in_powers_of_ten": 3.1, "in_ωB97M-V": {"set_by": "the products' parting", "ΔH_kJ_per_mol": 256, "log10_of_the_prefactor_of_exp(−ΔH/RT)_per_s": 18.8}}, "400 °C": {"log10_of_the_rate_per_s": {"ωB97M-V": -1.0, "PBE0-D3(BJ)": 0.2, "r²SCAN-D4": 1.0, "ωB97M(2)": -1.6, "CCSD(T)": -1.4}, "spread_across_methods_in_powers_of_ten": 2.6, "in_ωB97M-V": {"set_by": "the products' parting", "ΔH_kJ_per_mol": 255, "log10_of_the_prefactor_of_exp(−ΔH/RT)_per_s": 18.8}}}, "species": [{"species": "InCl2(NHEt)", "name": "dichloro(ethylamido)indium", "formula": "C2H6Cl2InN", "spin": "singlet", "starts_relaxed": {"by the learned potential": 32, "by DFT, until clearly higher": 2}, "in_PBE0-D3(BJ)": {"bonds_to_the_centre": [{"ligand": "Cl", "count": 2, "distances_Å": {"In–Cl": 2.315}, "bond_order": 0.89, "relaxed_force_constant_N_per_m": 210, "ligand's_intrinsic_charge_e": -0.38}, {"ligand": "NHEt", "count": 1, "distances_Å": {"In–N": 1.999}, "bond_order": 0.95, "relaxed_force_constant_N_per_m": 253, "ligand's_intrinsic_charge_e": -0.28}], "angles_degrees": {"Cl–In–Cl": [117], "Cl–In–N": [119, 123]}, "centre's_charge_e": {"intrinsic": 1.03, "Bader": 1.6}, "dipole_moment_D": 3.29, "highest_filled_level_eV": -7.29, "orbital_gap_eV": 5.25, "zero_point_energy_kJ_per_mol": 221.2, "entropy_at_298_K_J_per_mol_K": 416, "strongest_harmonic_infrared_bands_[cm⁻¹,km/mol]": [[379, 76], [456, 70], [610, 38], [1139, 95], [3111, 41]], "atoms_Å": "In 0.000 0.000 0.000; Cl -0.546 -0.994 2.017; Cl -1.712 0.314 -1.518; C 2.964 1.752 1.359; C 2.935 0.431 0.612; N 1.924 0.336 -0.427; H 3.119 2.587 0.672; H 3.767 1.770 2.100; H 2.019 1.918 1.885; H 2.777 -0.386 1.321; H 3.914 0.248 0.153; H 2.085 0.982 -1.187"}}, {"species": "InCl2", "name": "indium dichloride", "formula": "Cl2In", "spin": "doublet", "⟨S²⟩_in_ωB97M-V": 0.755, "starts_relaxed": {"by the learned potential": 8, "by DFT, until clearly higher": 3}, "in_PBE0-D3(BJ)": {"bonds_to_the_centre": [{"ligand": "Cl", "count": 2, "distances_Å": {"In–Cl": 2.352}, "bond_order": 0.95, "relaxed_force_constant_N_per_m": 178, "ligand's_intrinsic_charge_e": -0.36}], "angles_degrees": {"Cl–In–Cl": [119]}, "centre's_charge_e": {"intrinsic": 0.72, "Bader": 1.12}, "centre's_intrinsic_spin_population": 0.67, "dipole_moment_D": 2.57, "highest_filled_level_eV": -7.11, "orbital_gap_eV": 2.65, "zero_point_energy_kJ_per_mol": 4.5, "entropy_at_298_K_J_per_mol_K": 312, "strongest_harmonic_infrared_bands_[cm⁻¹,km/mol]": [[320, 19], [349, 82]], "atoms_Å": "In 0.000 0.000 0.000; Cl -2.211 -0.617 0.513; Cl 1.285 -1.389 -1.397"}}, {"species": "NHEt", "name": "ethylaminyl radical", "formula": "C2H6N", "smiles": "CC[NH]", "spin": "doublet", "⟨S²⟩_in_ωB97M-V": 0.754}], "run_times": ["search over shapes, conformers and spins, with the learned potential OrbMol-v2, 3 runs (3 to 12 atoms): 12 to 98 s each on 4 vCPUs (AMD EPYC, Intel Xeon).", "PBE0-D3(BJ) relaxations and vibrations, in the DFT code (12 atoms): 172 s on 8 vCPUs (AMD EPYC).", "single points in four functionals, with PBE0's charges and bond orders, in the DFT code (12 atoms): 82 s on 8 vCPUs (AMD EPYC).", "PBE0-D3(BJ) relaxations and vibrations, in the DFT code, 2 runs (3 to 9 atoms): 27 to 102 s each on 4 vCPUs (AMD EPYC).", "single points in four functionals, with PBE0's charges and bond orders, in the DFT code, 2 runs (3 to 9 atoms): 35 to 43 s each on 4 vCPUs (AMD EPYC).", "PBE0 single points without and with spin–orbit coupling, in the DFT code, 3 runs (3 to 12 atoms): 14 to 23 s each on 4 vCPUs (AMD EPYC).", "CCSD(T) in a triple-zeta basis, and MP2 in a quadruple-zeta one, in the DFT code (12 atoms): 105 s on 16 vCPUs (AMD EPYC).", "CCSD(T) in a triple-zeta basis, and MP2 in a quadruple-zeta one, in the DFT code, 2 runs (3 to 9 atoms): 14 to 43 s each on 8 vCPUs (AMD EPYC).", "PBE0-D3(BJ) single points of the two unrelaxed fragments, in the DFT code (3 atoms): 9 s on 4 vCPUs (AMD EPYC)."]}